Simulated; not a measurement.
{"series": "Loss of F from ZrFₙ(OH)₄₋ₙ as a radical, in the gas", "what_changes": "the number of F ligands, n", "about": "These values are gathered from the members' own records, and the series may have further members that aren't given here. A pair of members is compared in the methods that have both. The methods disagree on it if two put it in opposite orders, each by more than any stated margin, and it's otherwise too close to tell if one is within that margin. Signs are counted likewise. A percentage is null where the mean size is within the margin. Agreement between methods doesn't show that they're right.", "quantities": [{"quantity": "the reaction's enthalpy at 298 K, in kJ/mol", "methods_and_checks": ["Single points, in Gaussian bases, on PBE0-D3(BJ) structures, with shared vibrational and spin–orbit terms. CCSD(T) is in a triple-zeta basis, with MP2's correction to quadruple zeta. A member may never have been made. The check that follows covers only the members that are marked as within it. On 30 measured transition metals' bond enthalpies (nearly all to F, Cl or methyl, and none of them to Zr or Hf), ωB97M-V is off by a mean of 18 kJ/mol (4.8%), and passes the marks that were set beforehand."], "members": [{"member": "ZrF(OH)3", "ωB97M-V": 647.2, "PBE0-D3(BJ)": 632.6, "r²SCAN-D4": 643.9, "ωB97M(2)": 641.5, "CCSD(T)": 642.5}, {"member": "ZrF2(OH)2", "ωB97M-V": 649.9, "PBE0-D3(BJ)": 635.1, "r²SCAN-D4": 646.7, "ωB97M(2)": 645.0, "CCSD(T)": 646.4}, {"member": "ZrF3(OH)", "ωB97M-V": 651.3, "PBE0-D3(BJ)": 637.0, "r²SCAN-D4": 649.1, "ωB97M(2)": 647.2, "CCSD(T)": 648.9}, {"member": "ZrF4", "ωB97M-V": 651.7, "PBE0-D3(BJ)": 638.2, "r²SCAN-D4": 650.7, "ωB97M(2)": 648.6, "CCSD(T)": 650.5}], "agreement": {"margin": 4.0, "all methods": {"on_each_member's_sign": {"agree": 4, "disagree": 0}, "on_each_pair's_order": {"agree": 2, "disagree": 0, "too_close_to_tell": 4}}, "PBE0-D3(BJ) against ωB97M-V": {"on_each_member's_sign": {"agree": 4, "disagree": 0}, "on_each_pair's_order": {"agree": 2, "disagree": 0, "too_close_to_tell": 4}, "mean_difference": -14.3, "mean_absolute_difference_as_percent_of_the_mean_size": 2.2, "mean_absolute_difference_in_changes_between_members_as_percent_of_their_mean_size": null}, "r²SCAN-D4 against ωB97M-V": {"on_each_member's_sign": {"agree": 4, "disagree": 0}, "on_each_pair's_order": {"agree": 2, "disagree": 0, "too_close_to_tell": 4}, "mean_difference": -2.42, "mean_absolute_difference_as_percent_of_the_mean_size": 0.4, "mean_absolute_difference_in_changes_between_members_as_percent_of_their_mean_size": null}, "ωB97M(2) against ωB97M-V": {"on_each_member's_sign": {"agree": 4, "disagree": 0}, "on_each_pair's_order": {"agree": 2, "disagree": 0, "too_close_to_tell": 4}, "mean_difference": -4.45, "mean_absolute_difference_as_percent_of_the_mean_size": 0.7, "mean_absolute_difference_in_changes_between_members_as_percent_of_their_mean_size": null}, "CCSD(T) against ωB97M-V": {"on_each_member's_sign": {"agree": 4, "disagree": 0}, "on_each_pair's_order": {"agree": 2, "disagree": 0, "too_close_to_tell": 4}, "mean_difference": -2.95, "mean_absolute_difference_as_percent_of_the_mean_size": 0.5, "mean_absolute_difference_in_changes_between_members_as_percent_of_their_mean_size": null}}}, {"quantity": "the length of the bond that breaks, in Å", "methods_and_checks": ["Relaxed in PBE0-D3(BJ), in the DFT code. On 33 measured gas-phase bond lengths, PBE0-D3(BJ) is off by a mean of 0.009 Å (0.5%), and passes the marks that were set beforehand."], "members": [{"member": "ZrF(OH)3", "PBE0-D3(BJ)": 1.917}, {"member": "ZrF2(OH)2", "PBE0-D3(BJ)": 1.909}, {"member": "ZrF3(OH)", "PBE0-D3(BJ)": 1.901}, {"member": "ZrF4", "PBE0-D3(BJ)": 1.891}]}]}